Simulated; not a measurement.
{"material": "amorphous SiO₂/largely crystalline HfO₂ with an oxide layer of 50% Tb and 50% Zr", "family": "dipole layers between amorphous silica and largely crystalline hafnia", "design": {"dopant": "Zr", "codopant": "Tb", "share": 50}, "added_cations_1e14_per_cm2": {"Tb": 3.63, "Zr": 3.63}, "method": "Learned potentials made this structure. NEP89 quenched the two films, and PET-MAD relaxed them, and then, with every mass set to 25 u, melted the middle of the stack at 5000 K, held it at 3200 K for 4.5 ps, cooled it to 1400 K in 9 ps and then to 100 K, and relaxed it. r²SCAN in our DFT code at 500 eV (PAW, Γ point, dipole correction) then relaxed it for up to 12 steps, towards 0.12 eV/Å. Atoms tagged 0 stayed where the potentials put them, and those tagged 2 moved as one body. The undoped stacks' and crystalline oxides' values were calculated beforehand in our DFT code, with the same PAW files. A threshold shift is the vacuum step of a blank, which is the same stack with a layer of HfO₂, less this stack's. The learned potential is poor for open 4f shells, so it melted Y in place of Tb, and only the DFT relaxation tells the two apart. There Tb is trivalent, with its 4f electrons held in the core, so their levels are left out of the gap.", "check_against_measurements": "This method missed its check: for six elements, differences between mean shifts were 0.32 V off, where 0.25 was allowed and predicting no change gives 0.44. That supports a large change's direction, and not its size. The other quantities are unchecked. No measured shift was compared for Tb. No measured shift was compared for Zr.", "limits": "There is no silicon channel, gate metal or fixed charge, and the layer was put at the interface by hand. The potentials have no explicit long-range electrostatics. PET-MAD's energies favour large dipoles more than r²SCAN's do, so it probably exaggerates differences between layers. The slab's free faces can set its gap. The melt's height is fixed by an assumed volume for each oxide, which the added thickness mostly repeats.", "note": "This is one small glass. Its step scatters from glass to glass by 0.6 to 1.2 V, depending on the layer, so only the mean of many is a prediction. A state's shares are as our DFT code divides it among the atoms, and another division would give other shares.", "caution": "Some of these results are doubtful; see the notes after them.", "zero_of_the_shifts": "The blank only adds HfO₂ to HfO₂, which should shift nothing, yet its vacuum step lies 0.26 ± 0.05 V from that of the stack with no layer, for an unknown cause. So the zero of these shifts is unsure by about that much, and those from the blank were mostly more negative than the measured ones.", "threshold_shift_of_all_cells_V": {"mean": -0.348, "standard_error": 0.06, "cells": 125, "mean_from_the_stack_with_no_layer": -0.085}, "r2SCAN": {"vacuum_step_hafnia_less_silica_eV": -1.278, "slab_gap_eV": 4.374, "highest_filled_state_shares": {"Si": 0.0, "O": 0.93, "Hf": 0.02, "Tb": 0.04, "Zr": 0.01}, "lowest_empty_state_shares": {"Si": 0.0, "O": 0.4, "Hf": 0.59, "Tb": 0.0, "Zr": 0.01}, "threshold_shift_V": -0.323, "largest_force_left_eV_per_angstrom": 0.212, "dopants": {"Tb": {"effective_coordination_number": 6.23, "oxygen_bond_angstrom": 2.322, "share_of_its_oxygens_on_Si": 0.41, "share_of_its_oxygens_on_Hf": 0.45}, "Zr": {"effective_coordination_number": 5.1, "oxygen_bond_angstrom": 2.073, "share_of_its_oxygens_on_Si": 0.43, "share_of_its_oxygens_on_Hf": 0.43}}, "Si_O_Si_bridges": 41, "oxygens_on_one_Si": 14, "O_O_bonds": 0}, "structure_from_the_learned_potentials": {"cell_angstrom": [10.5, 10.5, 29.0], "elements": "Si Si Si Si O Si O O O O O O O O Si O Si O O O O Si Si O Si O Si Si O Si O Si O O Si O O Si Si O Si O O O Si O Si O O O O O O O O Si O O O Si O O O O O O Si O O O Si O O O O Hf Hf Hf O O Hf O Hf O Hf O O Hf O O Hf Hf O O Hf Hf O O Hf Hf O O O O Hf O O Hf O Hf O O Hf O O O O O O O Hf O O O O Hf Hf O O O O O Hf Hf O O O O O O O O Hf Hf Tb Zr O Tb O O Tb O O O Zr O Zr O O O Tb O O O Zr O", "tags": "1011010101001010100110011001000000101001000111001101111100101101010111101222222221111221111221211111112211122121212122121112112122111222121222221111111111111111111111", "positions_angstrom": [[3.677, 0.367, 11.743], [0.029, 0.477, 6.196], [5.408, 2.899, 12.214], [1.338, 1.051, 9.838], [0.359, 4.674, 5.556], [9.37, 2.533, 10.983], [9.82, 3.483, 7.579], [8.767, 1.122, 11.665], [0.684, 6.24, 7.766], [3.563, 9.87, 13.034], [0.181, 1.954, 5.544], [3.672, 9.9, 7.848], [0.026, 7.401, 9.969], [10.15, 7.222, 5.568], [4.556, 3.947, 9.502], [7.643, 7.976, 5.645], [10.359, 6.016, 9.128], [6.54, 6.491, 7.444], [8.519, 3.264, 5.276], [4.36, 10.156, 10.443], [8.771, 9.041, 12.357], [5.299, 6.483, 8.455], [2.772, 0.63, 7.246], [4.806, 4.152, 13.06], [8.145, 10.133, 11.317], [7.267, 3.893, 7.498], [9.726, 9.904, 8.717], [1.897, 4.788, 11.0], [4.418, 3.445, 7.947], [9.18, 8.419, 6.072], [9.658, 9.838, 5.396], [4.358, 3.107, 6.377], [4.987, 6.878, 5.365], [2.139, 1.494, 8.474], [8.767, 6.845, 15.789], [1.559, 10.446, 6.404], [1.145, 8.524, 12.128], [0.732, 6.16, 6.136], [6.57, 6.749, 5.855], [5.092, 7.975, 9.112], [3.713, 6.039, 6.028], [9.44, 8.628, 7.691], [3.912, 6.239, 7.632], [5.378, 3.041, 10.574], [3.94, 9.11, 9.268], [2.203, 6.418, 11.266], [8.556, 4.02, 8.453], [9.779, 0.637, 7.64], [4.302, 1.703, 12.434], [6.771, 4.751, 17.631], [2.232, 6.563, 5.635], [0.236, 2.146, 10.217], [5.421, 5.335, 9.553], [5.859, 7.021, 15.932], [8.413, 3.177, 9.832], [6.49, 7.577, 17.294], [7.074, 5.351, 5.205], [8.817, 5.601, 8.776], [9.491, 3.346, 12.358], [9.993, 3.36, 5.967], [0.53, 4.876, 10.085], [2.242, 0.851, 11.15], [3.708, 4.437, 5.68], [0.587, 10.106, 9.566], [3.584, 1.677, 6.288], [1.854, 4.05, 12.394], [7.146, 3.866, 5.873], [3.053, 4.192, 10.028], [2.559, 8.412, 9.767], [8.477, 9.918, 9.743], [1.398, 7.81, 10.725], [5.812, 2.971, 5.643], [0.641, 0.476, 20.02], [0.711, 6.723, 23.742], [7.715, 6.722, 23.735], [4.214, 0.104, 22.265], [5.964, 2.768, 23.365], [7.714, 0.106, 22.266], [5.964, 4.239, 21.972], [9.466, 6.767, 21.78], [9.463, 2.768, 23.372], [6.297, 9.205, 17.445], [2.451, 6.738, 19.667], [3.089, 0.878, 17.882], [4.159, 2.623, 17.068], [5.965, 6.766, 21.779], [9.464, 4.239, 21.981], [0.123, 1.366, 16.052], [5.358, 7.316, 13.254], [4.056, 5.606, 20.142], [4.382, 9.747, 18.152], [7.714, 5.353, 22.262], [7.71, 3.916, 23.792], [2.27, 3.19, 19.303], [0.714, 5.355, 22.268], [7.179, 0.407, 16.409], [7.892, 2.596, 18.935], [5.715, 7.078, 18.606], [8.341, 3.837, 16.948], [2.409, 1.325, 19.703], [3.072, 8.482, 18.972], [4.718, 4.076, 15.877], [2.46, 1.519, 21.782], [2.463, 9.492, 21.981], [9.304, 1.136, 19.235], [0.765, 5.409, 20.124], [1.542, 1.46, 14.538], [0.712, 0.106, 22.268], [5.966, 1.516, 21.782], [5.947, 5.231, 19.336], [2.46, 6.77, 21.784], [10.407, 2.413, 17.894], [4.214, 5.354, 22.264], [8.96, 0.324, 17.41], [4.216, 6.72, 23.738], [8.299, 5.333, 15.518], [9.463, 9.49, 21.976], [4.215, 3.913, 23.79], [4.325, 0.422, 20.081], [5.965, 9.488, 21.975], [6.174, 1.711, 19.662], [7.666, 0.285, 20.094], [7.769, 5.549, 20.139], [0.713, 1.473, 23.743], [8.133, 7.329, 17.275], [9.622, 6.376, 19.493], [2.464, 2.768, 23.368], [3.274, 5.86, 14.469], [7.712, 9.164, 23.793], [0.711, 9.166, 23.793], [9.772, 5.03, 17.974], [0.403, 7.731, 18.931], [1.195, 4.164, 17.996], [2.462, 8.018, 23.369], [4.214, 9.163, 23.792], [0.714, 3.916, 23.795], [5.077, 3.268, 19.043], [7.714, 1.473, 23.742], [1.904, 8.522, 14.62], [4.213, 1.471, 23.737], [2.464, 4.24, 21.979], [9.463, 1.519, 21.786], [5.964, 8.016, 23.365], [9.463, 8.017, 23.366], [3.089, 7.58, 13.123], [2.848, 10.446, 15.019], [2.213, 3.294, 16.517], [10.282, 8.907, 14.0], [1.069, 10.134, 16.336], [5.695, 1.058, 17.748], [1.592, 8.034, 16.886], [6.814, 2.566, 12.896], [10.33, 7.269, 15.77], [7.376, 2.319, 15.848], [5.173, 5.601, 14.662], [9.298, 0.522, 14.647], [8.565, 2.314, 13.836], [9.728, 3.101, 15.329], [8.263, 7.826, 14.563], [2.188, 5.936, 17.833], [2.833, 3.395, 14.185], [3.647, 9.185, 16.438], [4.091, 1.521, 15.414], [6.614, 9.975, 11.783], [6.778, 8.738, 13.406], [6.498, 10.092, 14.768]]}, "structure_after_r2SCAN": {"cell_angstrom": [10.5, 10.5, 29.0], "elements": "Si Si Si Si O Si O O O O O O O O Si O Si O O O O Si Si O Si O Si Si O Si O Si O O Si O O Si Si O Si O O O Si O Si O O O O O O O O Si O O O Si O O O O O O Si O O O Si O O O O Hf Hf Hf O O Hf O Hf O Hf O O Hf O O Hf Hf O O Hf Hf O O Hf Hf O O O O Hf O O Hf O Hf O O Hf O O O O O O O Hf O O O O Hf Hf O O O O O Hf Hf O O O O O O O O Hf Hf Tb Zr O Tb O O Tb O O O Zr O Zr O O O Tb O O O Zr O", "tags": "1011010101001010100110011001000000101001000111001101111100101101010111101222222221111221111221211111112211122121212122121112112122111222121222221111111111111111111111", "positions_angstrom": [[3.756, 0.379, 11.663], [0.029, 0.477, 6.196], [5.456, 2.93, 12.135], [1.354, 1.023, 9.832], [0.359, 4.674, 5.556], [9.392, 2.518, 10.952], [9.82, 3.483, 7.579], [8.791, 1.107, 11.642], [0.684, 6.24, 7.766], [3.746, 9.844, 12.902], [0.181, 1.954, 5.544], [3.672, 9.9, 7.848], [0.032, 7.41, 9.922], [10.15, 7.222, 5.568], [4.557, 3.95, 9.485], [7.643, 7.976, 5.645], [10.355, 6.011, 9.118], [6.54, 6.491, 7.444], [8.519, 3.264, 5.276], [4.449, 10.228, 10.343], [8.872, 9.006, 12.25], [5.299, 6.483, 8.455], [2.772, 0.63, 7.246], [4.835, 4.184, 12.971], [8.177, 10.106, 11.286], [7.267, 3.893, 7.498], [9.726, 9.904, 8.717], [1.887, 4.782, 10.947], [4.418, 3.445, 7.947], [9.18, 8.419, 6.072], [9.658, 9.838, 5.396], [4.358, 3.107, 6.377], [4.987, 6.878, 5.365], [2.139, 1.494, 8.474], [9.016, 6.682, 15.499], [1.559, 10.446, 6.404], [1.212, 8.57, 12.009], [0.732, 6.16, 6.136], [6.57, 6.749, 5.855], [5.139, 7.985, 9.098], [3.713, 6.039, 6.028], [9.44, 8.628, 7.691], [3.912, 6.239, 7.632], [5.429, 3.04, 10.499], [3.999, 9.127, 9.239], [2.209, 6.409, 11.141], [8.556, 4.02, 8.453], [9.779, 0.637, 7.64], [4.303, 1.764, 12.332], [6.727, 4.863, 17.155], [2.232, 6.563, 5.635], [0.26, 2.122, 10.207], [5.397, 5.351, 9.567], [6.214, 7.064, 15.573], [8.42, 3.162, 9.82], [6.792, 7.514, 16.994], [7.074, 5.351, 5.205], [8.817, 5.601, 8.776], [9.536, 3.344, 12.317], [9.993, 3.36, 5.967], [0.511, 4.852, 10.05], [2.284, 0.809, 11.117], [3.708, 4.437, 5.68], [0.6, 10.08, 9.55], [3.584, 1.677, 6.288], [1.843, 4.09, 12.356], [7.146, 3.866, 5.873], [3.051, 4.152, 10.01], [2.631, 8.424, 9.745], [8.462, 9.956, 9.7], [1.419, 7.824, 10.638], [5.812, 2.971, 5.643], [0.707, 0.067, 19.694], [0.754, 6.493, 23.276], [7.758, 6.492, 23.268], [4.257, -0.126, 21.798], [6.006, 2.538, 22.898], [7.757, -0.124, 21.8], [6.007, 4.009, 21.506], [9.509, 6.537, 21.313], [9.506, 2.538, 22.905], [6.685, 9.138, 17.172], [2.456, 6.585, 19.248], [3.156, 0.535, 17.375], [4.163, 2.478, 16.873], [6.008, 6.536, 21.313], [9.507, 4.009, 21.514], [0.32, 1.207, 15.923], [5.512, 7.142, 13.032], [4.107, 5.445, 19.703], [4.635, 9.457, 17.827], [7.757, 5.124, 21.795], [7.753, 3.686, 23.326], [2.826, 2.918, 18.671], [0.757, 5.126, 21.801], [7.378, 0.327, 16.09], [8.065, 2.457, 18.525], [5.82, 7.14, 18.236], [8.276, 3.777, 16.655], [2.388, 1.054, 19.149], [3.202, 8.247, 18.521], [4.53, 4.016, 15.716], [2.503, 1.289, 21.316], [2.506, 9.262, 21.514], [9.443, 0.941, 19.005], [0.834, 5.105, 19.68], [1.566, 1.185, 14.256], [0.755, -0.124, 21.801], [6.008, 1.286, 21.315], [5.97, 5.216, 18.937], [2.503, 6.54, 21.317], [10.983, 1.964, 17.987], [4.257, 5.124, 21.797], [9.157, 0.279, 17.14], [4.258, 6.491, 23.271], [8.465, 5.212, 15.17], [9.506, 9.26, 21.509], [4.258, 3.684, 23.324], [4.346, 0.238, 19.614], [6.008, 9.258, 21.509], [6.296, 1.586, 19.235], [7.712, 0.106, 19.672], [7.83, 5.351, 19.686], [0.756, 1.243, 23.276], [8.419, 7.091, 17.078], [9.684, 6.162, 19.036], [2.506, 2.538, 22.901], [3.386, 6.178, 14.572], [7.755, 8.934, 23.326], [0.754, 8.936, 23.327], [9.871, 4.7, 17.637], [0.586, 7.431, 18.568], [1.327, 3.93, 17.718], [2.505, 7.788, 22.902], [4.257, 8.933, 23.325], [0.757, 3.686, 23.328], [5.36, 3.206, 18.62], [7.757, 1.243, 23.275], [2.101, 8.487, 14.335], [4.256, 1.242, 23.27], [2.507, 4.011, 21.512], [9.506, 1.289, 21.319], [6.007, 7.786, 22.898], [9.506, 7.787, 22.899], [3.297, 7.572, 12.853], [2.99, 10.33, 14.92], [2.081, 2.986, 16.138], [10.46, 8.954, 13.884], [1.121, 9.86, 16.055], [5.761, 0.908, 17.388], [1.986, 7.644, 16.366], [6.86, 2.564, 12.78], [10.59, 6.993, 15.441], [7.344, 2.292, 15.562], [5.196, 5.569, 14.602], [9.274, 0.463, 14.556], [8.605, 2.264, 13.742], [9.794, 2.906, 15.378], [8.503, 7.836, 14.46], [2.355, 5.625, 17.462], [2.889, 3.132, 13.992], [3.99, 8.934, 16.08], [4.16, 1.483, 15.112], [6.659, 9.874, 11.739], [6.912, 8.56, 13.306], [6.56, 10.007, 14.551]]}, "notes_on_the_results": {"known_limit": "Where our DFT code holds a lanthanide's 4f shell in the core, it uses pslibrary's PAW files with an added f projector. That projector was set by agreement with VASP, so a repeat in VASP isn't wholly independent. "}, "run_times": ["melt and quench of 2 cells with the learned potential PET-MAD, 64 runs (166 atoms): 2,493 to 5,575 s each on 4 vCPUs (AMD EPYC, Intel Xeon).", "r²SCAN relaxation in our DFT code, 127 runs (166 atoms): 112 to 939 s each on 16 vCPUs (AMD EPYC, Intel Xeon).", "HSE06 single point in our DFT code, 4 runs (166 atoms): 434 to 899 s each on 16 vCPUs (AMD EPYC, Intel Xeon)."]}